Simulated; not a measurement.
{"material": "amorphous Hf₈₉Al₁₁ oxynitride with 5% N", "family": "amorphous high-κ oxides", "design": {"base": "Hf", "second": "Al", "second_percent": 11, "third": null, "third_percent": 0, "fourth": null, "fourth_percent": 0, "nitrogen": 5}, "nominal_atomic_percent": {"Al": 3.8, "Hf": 30.72, "N": 3.27, "O": 62.21}, "method": "One cell of this glass, which learned potentials quenched from the melt and DFT then relaxed. One cell's values scatter about the glass's. Springs kept the hot anions from pairing. So fast a quench leaves more disorder than a real glass has, and the composition may really crystallise or unmix. VASP then calculated the cells in r²SCAN+rVV10 at one k-point, without spin. A learned potential proposes how the ions follow a strain or a field, and directions in which it slides are pinned. That can leave one cell's modulus a fifth too high. The moduli are Voigt's averages, an upper bound. Neighbours are counted within 1.32 times the cation's usual distance to its three nearest anions, and their means are over the cations. The mean bond length averages each kind of bond's median. The formation energy is from the elements' crystals and molecules, with no correction. The electrons' responses are plain r²SCAN's. The spectrum is of independent electrons on a finer mesh, with the empty bands raised by HSE06's shift. Tauc's line is fitted where α is 30,000 to 200,000 per cm, and no gap is given where it ends well below the cells' lowest transitions. The index is at 633 nm, from ε∞ in a finite field, with that spectrum's dispersion.", "check_against_measurements": {"summary": "Against measurements on dense films and bulk glasses of oxides and oxynitrides, this method's mean error, and its root-mean-square error in a change, were: density 1% low and 5% (45 cases); Young's modulus 18% low and 21% (29 cases); index 1% high and 3% (34 cases); dielectric constant κ 3% low and 37% (76 cases); Tauc gap 13% low and 23% (31 cases, and 1 with no value). Over amorphous materials of all sorts, they were 1% high and 2% for 50 bond lengths, and 1% high and 13% for 53 coordination numbers. No formation energy or thermal conductivity was compared.", "properties": {"density": {"bar": "met", "least_change_taken_as_resolved": "12%"}, "Young's modulus": {"bar": "missed, with an error in a change of 21% (23% among films), against a bar of 11% and 64% for predicting no change", "least_change_taken_as_resolved": "26%"}, "refractive index": {"bar": "missed, with an error in a change of 4.1% among films, against a bar of 3.5% and 19% for predicting no change", "least_change_taken_as_resolved": "7%"}, "dielectric constant κ": {"bar": "missed, with an error in a change of 37% (45% among films), against a bar of 15% and 90% for predicting no change", "least_change_taken_as_resolved": "57%"}, "Tauc gap": {"bar": "missed, with an error in a change of 23%, against a bar of 9% and 39% for predicting no change", "least_change_taken_as_resolved": "26%"}, "mean bond length": {"bar": "missed, with an error in a change of 2.7% among films, against a bar of 2% and 22% for predicting no change", "least_change_taken_as_resolved": "4%"}, "mean coordination number": {"bar": "missed, with an error in a change of 13% (15% among films), against a bar of 10% and 69% for predicting no change", "least_change_taken_as_resolved": "17%"}}}, "atoms_in_the_cell": {"Al": 4, "Hf": 31, "N": 4, "O": 62}, "density_g_per_cm3": 9.055, "youngs_modulus_gpa": 161.77, "mean_coordination": 6.143, "mean_bond_length_angstrom": 2.083, "formation_energy_ev_per_atom": -3.546, "static_dielectric_constant": 20.093, "refractive_index": 2.119, "tauc_gap_ev": 4.453, "bulk_modulus_gpa": 153.769, "shear_modulus_gpa": 61.061, "electronic_dielectric_constant": 4.341, "hse06_gap_between_levels_at_gamma_ev": 4.593, "failures": [], "structure_from_the_learned_potential": {"cubic_cell_side_angstrom": 10.72, "positions_angstrom": {"Al": [[1.229, 1.082, 9.496], [1.77, 6.254, 0.061], [9.761, 0.39, 0.988], [3.194, 8.584, 6.085]], "Hf": [[4.433, 9.859, 8.657], [4.932, 3.358, 2.41], [7.004, 2.105, 5.152], [3.658, 3.825, 5.992], [2.039, 2.352, 1.696], [7.101, 1.524, 10.546], [7.091, 6.15, 10.706], [1.938, 0.956, 6.258], [9.647, 6.22, 2.04], [3.747, 10.621, 3.207], [3.729, 6.202, 7.91], [4.451, 7.902, 1.528], [6.541, 7.309, 7.784], [5.255, 2.175, 8.031], [9.533, 2.203, 7.247], [7.822, 10.297, 8.006], [8.627, 8.029, 4.921], [0.499, 3.413, 4.289], [1.029, 8.858, 3.49], [7.412, 9.164, 2.218], [8.966, 5.198, 6.998], [4.559, 4.484, 10.155], [10.067, 3.682, 10.481], [1.043, 6.304, 6.276], [5.99, 5.888, 4.396], [2.613, 5.974, 3.236], [9.958, 7.539, 9.381], [6.118, 9.793, 5.204], [8.085, 3.633, 2.493], [2.108, 9.574, 0.303], [9.668, 0.407, 4.158]], "N": [[8.327, 1.338, 8.91], [7.846, 10.122, 3.984], [5.53, 6.231, 9.262], [2.695, 8.86, 2.243]], "O": [[6.507, 9.011, 8.934], [0.231, 5.416, 0.316], [9.165, 2.127, 0.857], [2.07, 7.663, 4.878], [10.393, 10.212, 2.424], [2.344, 4.952, 7.029], [4.263, 9.247, 4.791], [4.744, 5.793, 6.123], [10.588, 6.275, 7.974], [5.457, 0.676, 9.602], [5.371, 9.673, 2.272], [0.648, 1.334, 7.895], [0.729, 6.947, 2.675], [10.29, 9.303, 4.989], [8.161, 6.4, 8.751], [3.389, 1.939, 7.311], [2.296, 7.52, 7.336], [4.172, 4.54, 3.985], [9.389, 9.145, 8.508], [0.492, 1.882, 2.905], [4.682, 8.162, 7.28], [10.714, 1.54, 5.518], [6.134, 3.138, 9.68], [3.076, 6.315, 1.231], [1.06, 7.854, 10.355], [9.83, 6.54, 5.542], [6.439, 7.657, 1.11], [7.987, 3.4, 6.55], [6.515, 3.734, 3.877], [5.5, 2.931, 6.173], [10.41, 4.018, 6.152], [5.812, 0.176, 7.113], [1.5, 5.157, 4.693], [7.349, 6.199, 6.122], [4.37, 4.052, 8.156], [2.791, 5.507, 9.594], [7.77, 5.641, 2.992], [2.652, 0.451, 1.421], [3.752, 3.189, 0.722], [9.588, 3.836, 8.624], [2.969, 10.071, 7.031], [1.937, 4.151, 2.54], [0.312, 10.691, 10.563], [7.503, 8.821, 6.498], [6.572, 2.382, 1.663], [8.448, 4.656, 0.635], [8.902, 7.255, 0.374], [4.545, 6.833, 3.26], [9.981, 4.36, 2.88], [5.725, 4.963, 1.08], [6.643, 7.868, 4.228], [3.703, 1.946, 3.003], [8.985, 7.937, 2.907], [3.876, 8.72, 10.335], [1.086, 2.549, 10.52], [5.569, 0.844, 4.413], [8.062, 10.495, 0.832], [8.634, 2.216, 3.868], [2.271, 2.643, 5.136], [8.34, 0.777, 6.231], [2.011, 10.53, 4.426], [2.696, 0.109, 9.49]]}}, "structure_relaxed_by_dft": {"cubic_cell_side_angstrom": 10.705, "positions_angstrom": {"Al": [[1.246, 1.094, 9.482], [1.75, 6.244, 0.055], [9.748, 0.381, 0.97], [3.176, 8.572, 6.076]], "Hf": [[4.415, 9.841, 8.638], [4.919, 3.343, 2.422], [7.013, 2.112, 5.136], [3.676, 3.792, 5.997], [2.026, 2.335, 1.701], [7.091, 1.513, 10.55], [7.065, 6.134, 10.69], [1.923, 0.958, 6.242], [9.637, 6.216, 2.038], [3.728, 10.6, 3.195], [3.711, 6.194, 7.913], [4.442, 7.885, 1.521], [6.508, 7.274, 7.729], [5.278, 2.172, 8.031], [9.518, 2.197, 7.249], [7.785, 10.28, 7.995], [8.62, 8.032, 4.919], [0.492, 3.413, 4.288], [1.011, 8.819, 3.486], [7.403, 9.139, 2.219], [8.959, 5.197, 6.988], [4.532, 4.47, 10.151], [10.051, 3.674, 10.466], [1.041, 6.278, 6.277], [6.0, 5.886, 4.38], [2.614, 5.953, 3.234], [9.927, 7.534, 9.36], [6.101, 9.788, 5.19], [8.074, 3.629, 2.486], [2.1, 9.558, 0.298], [9.678, 0.414, 4.13]], "N": [[8.307, 1.346, 8.896], [7.841, 10.123, 3.97], [5.506, 6.213, 9.256], [2.686, 8.856, 2.244]], "O": [[6.486, 8.967, 8.902], [0.225, 5.399, 0.329], [9.153, 2.119, 0.861], [2.075, 7.644, 4.873], [10.387, 10.181, 2.396], [2.364, 4.94, 6.999], [4.244, 9.239, 4.785], [4.807, 5.797, 6.163], [10.581, 6.255, 7.982], [5.473, 0.652, 9.591], [5.365, 9.659, 2.272], [0.659, 1.366, 7.886], [0.739, 6.925, 2.669], [10.28, 9.31, 4.986], [8.133, 6.405, 8.715], [3.421, 1.919, 7.253], [2.278, 7.512, 7.333], [4.177, 4.529, 4.014], [9.376, 9.144, 8.479], [0.474, 1.86, 2.911], [4.658, 8.155, 7.265], [10.683, 1.556, 5.517], [6.121, 3.127, 9.691], [3.056, 6.31, 1.226], [1.04, 7.843, 10.347], [9.83, 6.557, 5.547], [6.425, 7.637, 1.111], [8.003, 3.413, 6.513], [6.508, 3.742, 3.87], [5.535, 2.941, 6.189], [10.422, 4.044, 6.152], [5.792, 0.164, 7.108], [1.47, 5.164, 4.671], [7.368, 6.208, 6.07], [4.347, 4.02, 8.16], [2.765, 5.487, 9.577], [7.762, 5.652, 2.983], [2.674, 0.46, 1.395], [3.737, 3.177, 0.741], [9.565, 3.833, 8.614], [2.938, 10.053, 7.019], [1.949, 4.13, 2.551], [0.318, 10.682, 10.528], [7.479, 8.809, 6.48], [6.562, 2.372, 1.678], [8.429, 4.64, 0.63], [8.88, 7.239, 0.369], [4.54, 6.812, 3.251], [9.971, 4.357, 2.869], [5.708, 4.948, 1.091], [6.638, 7.878, 4.198], [3.68, 1.942, 3.018], [9.004, 7.934, 2.915], [3.858, 8.692, 10.317], [1.079, 2.547, 10.512], [5.565, 0.863, 4.406], [8.053, 10.467, 0.823], [8.635, 2.224, 3.859], [2.257, 2.652, 5.136], [8.312, 0.784, 6.235], [1.994, 10.52, 4.418], [2.705, 0.116, 9.469]]}}, "run_times": ["melt and quench on the learned potential PET-MAD-S 1.6 (with VASP's single points, to correct its pressure), 6 runs (99 to 101 atoms): 5,565 to 7,073 s each on 4 vCPUs (AMD EPYC).", "r²SCAN+rVV10 relaxation in VASP, 6 runs (99 to 101 atoms): 239 to 657 s each on 16 vCPUs (AMD EPYC, Intel Xeon).", "r²SCAN response to a field in VASP, 4 runs (99 to 101 atoms): 808 to 1,620 s each on 16 vCPUs (AMD EPYC, Intel Xeon).", "r²SCAN+rVV10 force constants in VASP, 4 runs (99 to 101 atoms): 675 to 919 s each on 16 vCPUs (AMD EPYC).", "r²SCAN+rVV10 elastic constants in VASP, 6 runs (99 to 101 atoms): 768 to 1,362 s each on 16 vCPUs (AMD EPYC).", "HSE06 levels in VASP, 4 runs (99 to 101 atoms): 168 to 350 s each on 16 vCPUs (AMD EPYC, Intel Xeon).", "r²SCAN optical spectrum in VASP, 4 runs (99 to 101 atoms): 469 to 794 s each on 16 vCPUs (AMD EPYC)."]}